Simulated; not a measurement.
{"formula": "Ti6C3O2", "space_group": "C2/m", "property": "electric field gradients and quadrupole couplings", "method": {"name": "r²SCAN", "program": "dft", "known_error": "In our tests on 74 crystals, 83 quadrupole couplings of various elements lay typically 10% from the measured ones, and within 25% four times in five, though small ones can be far off."}, "notes": ["The gradients are for atoms at rest. Vzz is the tensor's principal value of largest size. A coupling is the size of eQVzz/h, for the isotope's tabulated quadrupole moment Q (Stone, IAEA, INDC(NDS)-0833, 2021). A site's number counts its element's sites in the structure's order."], "caution": "Some of these results are doubtful; see the notes after them.", "structure": {"cell": {"a": 5.267, "b": 9.107, "c": 5.247, "beta": 109.56}, "sites": [["Ti", "4i", 0.2456, 0, 0.7706], ["Ti", "8j", 0.2406, 0.1725, 0.238], ["C", "2a", 0, 0, 0], ["C", "4g", 0, 0.334, 0], ["O", "4h", 0, 0.1661, 0.5]], "relaxed_in": "r²SCAN", "starting_structure": "a calculated one from the Alexandria database"}, "values": {"sites": {"Ti1": {"Vzz_1e21_V_per_m2": 1.78, "asymmetry": 0.83, "Vzz_axis": "at 66° to its shortest bond (to C)", "isotope": "49Ti", "quadrupole_coupling_size_MHz": 10.6, "highest_NQR_line_MHz": 2.11}, "Ti2": {"Vzz_1e21_V_per_m2": 1.28, "asymmetry": 0.75, "Vzz_axis": "at 63° to its shortest bond (to C)", "isotope": "49Ti", "quadrupole_coupling_size_MHz": 7.66, "highest_NQR_line_MHz": 1.54}, "C1": {"Vzz_1e21_V_per_m2": 0.46, "asymmetry": 0.72}, "C2": {"Vzz_1e21_V_per_m2": 0.35, "asymmetry": 0.04}, "O": {"Vzz_1e21_V_per_m2": -0.61, "asymmetry": 0.01, "isotope": "17O", "quadrupole_coupling_size_MHz": 0.375, "highest_NQR_line_MHz": 0.113}}}, "ground_state": {"method": "r²SCAN", "program": "dft", "energy_above_hull_meV_per_atom": 0, "magnetic_order": "none"}, "notes_on_the_results": {"notes": ["At C1, C2 and O, a coarser mesh of k-points may change the gradient by up to a quarter, or by 0.04 × 10²¹ V/m² where it is small.", "Where the asymmetry is near 1, Vzz's sign and axis say little."]}, "run_times": {"this_property": ["r²SCAN single point with electric field gradients, 2 runs (11 atoms): 9 s (768 k-points) and 20 s (12×12×12 k-mesh) on 16 vCPUs (AMD EPYC)."]}}